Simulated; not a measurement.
{"formula": "Sb2S3", "space_group": "Pnma", "property": "a dopant's or impurity's charge states, levels and formation energy", "of": {"defect": "B on S's site", "site": ["S", "4c", 0.0497, 0.25, 0.6223]}, "series": ["Guests on S's site in Sb2S3 (Pnma)", "B on S's site in different crystals"], "results": {"r²SCAN+rVV10": {"method": {"name": "r²SCAN+rVV10 supercell at one k-point, searched from several starting structures in PBEsol, corrected for its size, and set against HSE06's band edges, with the energies of the states that are stable or nearly so from a larger supercell of 120 atoms at four k-points", "program": "VASP 6.6.1 for the supercells and the alignment of the band edges, and our DFT code for the host's permittivities, gap in HSE06 and competing phases, with our own scripts for the search, the relaxations and the size correction", "known_error": "As it's run here, against 16 measured levels of s and p elements on a site (12 in Si or Ge), this method was 0.09 eV off on average, or 7% of the gap (34% at worst), where guessing mid-gap is 31% off. That passed our mark. It gave no value for 2 more. The tests of the method as it's run here weren't blind: the calculation, and our rules for which values count, were refined after results on those cases had been seen, though nothing was fitted to them. Formation energies were checked only for 8 interstitial 3d metals in Si, and were 0.43 eV (16%) from measured ones on average, and mostly too low.", "formation_energies": "They are VASP's, all raised by 0.02 eV, which is our DFT code's difference from it on single points at a charge of +5, each with its own elements. That is because VASP's PAW files here are lighter."}, "values": {"host_band_gap_in_HSE06_eV": 1.83, "stable_charges": [5, 3, 1, -3], "further_charges_may_be_stable": true, "transition_levels": [{"charges": "+5/+3", "above_valence_band_eV": 0.92, "below_conduction_band_eV": 0.91}, {"charges": "+3/+1", "above_valence_band_eV": 1.06, "below_conduction_band_eV": 0.76}, {"charges": "+1/-3", "above_valence_band_eV": 1.31, "below_conduction_band_eV": 0.52}], "formation_energy_with_fermi_level_at_valence_band_top_eV": {"+5": -2.72, "+4": -1.57, "+3": -0.89, "+2": 0.8, "+1": 1.24, "-1": 3.88, "-2": 5.33, "-3": 6.47}, "formation_energy_with_fermi_level_in_mid_gap_eV": 1.84, "growth_for_these_energies": {"favours_the_defect": "most", "chemical_potentials_from_elements_at_0_K_eV": {"S": -0.53}, "in_equilibrium_with": ["elemental Sb", "solid BS from our own calculations"]}}, "bader_charges": {"method": "Bader's partition of r²SCAN+rVV10's density in our DFT code, on VASP's structures and spins, in units of e. They are usually much smaller than formal charges.", "by_the_cell's_charge": {"+5": {"guest": 1.77, "atom_that_it_replaces": -0.88, "nearest_neighbours": [{"element": "S", "count": 3, "mean_charge": -1.01, "in_the_perfect_crystal": -0.84}]}, "+3": {"guest": 1.77, "atom_that_it_replaces": -0.88, "nearest_neighbours": [{"element": "S", "count": 3, "mean_charge": -1.03, "in_the_perfect_crystal": -0.84}]}, "+1": {"guest": 0.74, "atom_that_it_replaces": -0.88, "nearest_neighbours": [{"element": "S", "count": 2, "mean_charge": -0.97, "in_the_perfect_crystal": -0.84}]}, "−3": {"guest": -0.77, "atom_that_it_replaces": -0.88, "nearest_neighbours": [{"element": "Sb", "count": 4, "mean_charge": 0.95, "in_the_perfect_crystal": 1.28}]}}}, "second_code": {"method": "Our DFT code repeated the stable states in r²SCAN+rVV10 as single points on VASP's structures and spins, with its own PAW files and its own energies of the elements. It then searched each for a lower electronic state, with the spin free and the atoms held. The structures, the band edges, any change in a larger supercell and any hydrogen-like estimate are taken from the first calculation, so those aren't checked.", "levels_above_valence_band": {"(+5/+3)": {"VASP_eV": 0.92, "dft_eV": 0.93, "difference_as_percent_of_the_gap": 0.8}, "(+3/+1)": {"VASP_eV": 1.06, "dft_eV": 1.05, "difference_as_percent_of_the_gap": -0.7}, "(+1/−3)": {"VASP_eV": 1.31, "dft_eV": 1.3, "difference_as_percent_of_the_gap": -0.3}}, "formation_energy_from_the_elements_in_mid_gap": {"VASP_eV": 1.91, "dft_eV": 1.93, "difference_as_percent": 1.0}, "search_by_charge": {"+5": "It found no state more than 0.05 eV lower.", "+3": "It found no state more than 0.05 eV lower.", "+1": "It found no state more than 0.05 eV lower.", "−3": "It found no state more than 0.05 eV lower."}}, "g0w0": {"method": "Our DFT code ran G₀W₀ from r²SCAN, without spin–orbit coupling, on the host's own cell, with a k-mesh of 4×2×2, and on the defect's closed shells, with the supercell's 60 sites and one k-point. A closed shell's quasiparticle gives the level with the atoms held, and our own code corrects that for the cell's size, taking its charge as a point. VASP's energy of the relaxation that follows is added where an electron leaves, and subtracted where one arrives. A level that takes several electrons at once is the mean of its steps. These levels weren't converged in the cell's size or checked against measurements, and a d or f level can depend strongly on the functional from which G₀W₀ starts.", "host's_gap_eV": 1.91, "levels": {"(+5/+3)": {"r²SCAN+rVV10's_level_as_percent_of_HSE06's_gap": 50, "G₀W₀'s_level_above_its_valence_band_eV": 0.99, "as_percent_of_its_gap": 52, "steps": [{"from_charge": 5, "to_charge": 4, "G₀W₀'s_level_with_the_atoms_held_eV": 1.83, "r²SCAN+rVV10's_relaxation_energy_eV": 1.22}, {"from_charge": 3, "to_charge": 4, "G₀W₀'s_level_with_the_atoms_held_eV": 0.8, "r²SCAN+rVV10's_relaxation_energy_eV": 0.28, "change_in_a_larger_supercell_eV": -0.33}]}}}}, "HSE06": {"method": {"name": "HSE06 supercell at one k-point, with the atoms relaxed from where r²SCAN+rVV10 left them after a search in PBEsol, and corrected for its size, with r²SCAN+rVV10's changes of energy in a larger supercell of 120 atoms at four k-points", "program": "Our DFT code, after the semilocal runs in VASP 6.6.1, with our own scripts for the search, the relaxations and the size correction", "known_error": "As it's run here, against 18 measured levels of s and p elements on a site (13 in Si or Ge), this method was 0.08 eV off on average, or 9% of the gap (36% at worst), and mostly too high, where guessing mid-gap is 32% off. That passed our mark. The tests of the method as it's run here weren't blind: the calculation, and our rules for which values count, were refined after results on those cases had been seen, though nothing was fitted to them."}, "values": {"host_band_gap_eV": 1.84, "stable_charges": [5, 3, 1, -3], "further_charges_may_be_stable": true, "transition_levels": [{"charges": "+5/+3", "above_valence_band_eV": 0.95, "below_conduction_band_eV": 0.89}, {"charges": "+3/+1", "above_valence_band_eV": 1.03, "below_conduction_band_eV": 0.81}, {"charges": "+1/-3", "above_valence_band_eV": 1.33, "below_conduction_band_eV": 0.51}]}}, "DD-RSH-CAM": {"method": {"name": "DD-RSH-CAM supercell at one k-point, with the atoms relaxed from where r²SCAN+rVV10 left them after a search in PBEsol, and corrected for its size, with r²SCAN+rVV10's changes of energy in a larger supercell of 120 atoms at four k-points", "program": "Our DFT code, after the semilocal runs in VASP 6.6.1, with our own scripts for the search, the relaxations and the size correction", "known_error": "As it's run here, against 16 measured levels of s and p elements on a site (13 in Si or Ge), this method was 0.10 eV off on average, or 10% of the gap (42% at worst), and mostly too high, where guessing mid-gap is 31% off. That passed our mark. It gave no value for 2 more. The tests of the method as it's run here weren't blind: the calculation, and our rules for which values count, were refined after results on those cases had been seen, though nothing was fitted to them."}, "values": {"host_band_gap_eV": 1.81, "stable_charges": [5, 3, 1, -3], "further_charges_may_be_stable": true, "transition_levels": [{"charges": "+5/+3", "above_valence_band_eV": 0.96, "below_conduction_band_eV": 0.85}, {"charges": "+3/+1", "above_valence_band_eV": 1.06, "below_conduction_band_eV": 0.75}, {"charges": "+1/-3", "above_valence_band_eV": 1.33, "below_conduction_band_eV": 0.48}]}}}, "formation_energy_from_the_elements_in_mid_gap": {"about": "The guest comes from its element at 0 K, and any atom that it replaces returns to its own, so no compound limits their chemical potentials. The Fermi level is in the middle of HSE06's gap, and each method has its own lowest charge there. The elements have r²SCAN's structures and magnetic orders in each method, but for weak moments and moves worth under 0.05 eV, and any change that r²SCAN found in a larger supercell is added in each. Unless it's noted otherwise, the r²SCAN and rev-vdW-DF2 values are VASP's, shifted by our DFT code's difference from it on single points in r²SCAN. The HSE06 value comes from the same code and supercells as its levels, with no dispersion forces. The rev-vdW-DF2 value comes from single points in VASP on r²SCAN's structures and spins, at each charge within 0.5 eV of the lowest in r²SCAN. HSE06's and rev-vdW-DF2's formation energies haven't been checked against measurements. The charge in mid-gap is +5 in r²SCAN+rVV10, +5 in HSE06, +3 in rev-vdW-DF2.", "r²SCAN+rVV10": {"program": "VASP, shifted towards our DFT code", "charge": 5, "energy_eV": 1.93}, "HSE06": {"program": "our DFT code", "charge": 5, "energy_eV": 1.67, "by_charge_with_fermi_level_at_valence_band_top_eV": {"+5": -2.93, "+3": -1.02, "+1": 1.04, "−3": 6.36}}, "rev-vdW-DF2": {"program": "VASP, shifted towards our DFT code", "charge": 3, "energy_eV": 1.92}, "agreement": {"on_the_sign": "they agree", "spread_eV": 0.26, "spread_as_percent_of_the_mean_size": 14}}, "explaining_quantities": {"about": "These are for the first supercell, and the charges that came out stable, except those whose energy is only an estimate. Each functional relaxes from the last one's structure, and stops once it's predicted to gain under 8 meV more (16 in r²SCAN, after its first step), so distances may be a few hundredths of an Å off its own minimum, or still the last one's. One k-point can split bonds that should be equal, by as much as 6% for a soft centre in a narrow gap, and so a splitting of that size doesn't show a real distortion. A guest's move off its site may be false too. Orbitals are Kohn–Sham ones at the supercell's one k-point, which misses the band edges, and count from that functional's own valence-band top with no correction for the cell's charge, so they aren't transition levels. The nearest atoms needn't all be bonded.", "host_band_edges_on_r²SCAN+rVV10's_structure_with_the_mean_potentials_aligned": {"r²SCAN+rVV10": {"valence_band_top_eV": 0.0, "conduction_band_bottom_eV": 1.45}, "HSE06": {"valence_band_top_eV": -0.23, "conduction_band_bottom_eV": 1.6}}, "host_static_permittivity_in_r²SCAN_principal_values": [11.1, 76.5, 126.2], "r²SCAN+rVV10": {"moments_and_shares": "within VASP's atomic spheres", "nearest_atoms_of_the_replaced_atom_Å": {"Sb": [2.47, 2.84, 2.84]}, "by_charge": {"+5": {"nearest_atoms_Å": {"S": [1.76, 1.8, 1.88]}, "guest_off_its_site_Å": 2.99, "largest_move_of_a_host_atom_Å": 1.2, "the_cell's_moment_μB": 0, "highest_filled_orbital": {"eV": -0.11, "percent_on_the_guest": 0}, "lowest_empty_orbital": {"eV": 1.35, "percent_on_the_guest": 2}}, "+3": {"nearest_atoms_Å": {"S": [1.81, 1.81, 1.82]}, "guest_off_its_site_Å": 3.15, "largest_move_of_a_host_atom_Å": 0.44, "the_cell's_moment_μB": 0, "highest_filled_orbital": {"percent_on_the_guest": 0}, "lowest_empty_orbital": {"eV": 1.74, "percent_on_the_guest": 1}}, "+1": {"nearest_atoms_Å": {"S": [1.85, 1.87], "Sb": [2.31]}, "guest_off_its_site_Å": 2.89, "largest_move_of_a_host_atom_Å": 1.29, "the_cell's_moment_μB": 0, "highest_filled_orbital": {"eV": -0.01, "percent_on_the_guest": 5}, "lowest_empty_orbital": {"eV": 1.6, "percent_on_the_guest": 1}}, "-3": {"nearest_atoms_Å": {"Sb": [2.27, 2.35, 2.37, 2.38]}, "guest_off_its_site_Å": 0.3, "largest_move_of_a_host_atom_Å": 0.75, "the_cell's_moment_μB": 0, "highest_filled_orbital": {"percent_on_the_guest": 14}, "lowest_empty_orbital": {"eV": 1.78, "percent_on_the_guest": 0}}}}, "HSE06": {"moments_and_shares": "Hirshfeld's and Voronoi's, in our DFT code", "nearest_atoms_of_the_replaced_atom_Å": {"Sb": [2.44, 2.82, 2.83]}, "by_charge": {"+5": {"nearest_atoms_Å": {"S": [1.77, 1.8, 1.86]}, "guest_off_its_site_Å": 2.96, "largest_move_of_a_host_atom_Å": 1.23, "the_cell's_moment_μB": 0, "highest_filled_orbital": {"eV": -0.16, "percent_on_the_guest": 0}, "lowest_empty_orbital": {"eV": 1.72, "percent_on_the_guest": 2}}, "+3": {"nearest_atoms_Å": {"S": [1.8, 1.81, 1.81]}, "guest_off_its_site_Å": 3.18, "the_cell's_moment_μB": 0, "highest_filled_orbital": {"eV": 0.75, "percent_on_the_guest": 0}, "lowest_empty_orbital": {"eV": 2.2, "percent_on_the_guest": 1}}, "+1": {"nearest_atoms_Å": {"S": [1.86, 1.87], "Sb": [2.28]}, "guest_off_its_site_Å": 2.9, "largest_move_of_a_host_atom_Å": 1.29, "the_cell's_moment_μB": 0, "highest_filled_orbital": {"eV": -0.08, "percent_on_the_guest": 6}, "lowest_empty_orbital": {"eV": 2.09, "percent_on_the_guest": 1}}, "-3": {"nearest_atoms_Å": {"Sb": [2.25, 2.32, 2.34, 2.35]}, "guest_off_its_site_Å": 0.29, "largest_move_of_a_host_atom_Å": 0.79, "the_cell's_moment_μB": 0, "highest_filled_orbital": {"eV": 0.44, "percent_on_the_guest": 16}, "lowest_empty_orbital": {"eV": 2.18, "percent_on_the_guest": 0}}}}, "DD-RSH-CAM": {"moments_and_shares": "Hirshfeld's and Voronoi's, in our DFT code", "nearest_atoms_of_the_replaced_atom_Å": {"Sb": [2.44, 2.82, 2.83]}, "by_charge": {"+5": {"nearest_atoms_Å": {"S": [1.77, 1.8, 1.87]}, "guest_off_its_site_Å": 2.97, "largest_move_of_a_host_atom_Å": 1.23, "the_cell's_moment_μB": 0, "highest_filled_orbital": {"eV": -0.16, "percent_on_the_guest": 0}, "lowest_empty_orbital": {"eV": 1.71, "percent_on_the_guest": 2}}, "+3": {"nearest_atoms_Å": {"S": [1.81, 1.81, 1.81]}, "guest_off_its_site_Å": 3.17, "the_cell's_moment_μB": 0, "highest_filled_orbital": {"eV": 0.71, "percent_on_the_guest": 0}, "lowest_empty_orbital": {"eV": 2.18, "percent_on_the_guest": 1}}, "+1": {"nearest_atoms_Å": {"S": [1.85, 1.87], "Sb": [2.3]}, "guest_off_its_site_Å": 2.9, "largest_move_of_a_host_atom_Å": 1.3, "the_cell's_moment_μB": 0, "highest_filled_orbital": {"eV": -0.07, "percent_on_the_guest": 7}, "lowest_empty_orbital": {"eV": 2.05, "percent_on_the_guest": 1}}, "-3": {"nearest_atoms_Å": {"Sb": [2.26, 2.33, 2.35, 2.36]}, "guest_off_its_site_Å": 0.29, "largest_move_of_a_host_atom_Å": 0.77, "the_cell's_moment_μB": 0, "highest_filled_orbital": {"eV": 0.44, "percent_on_the_guest": 17}, "lowest_empty_orbital": {"eV": 2.17, "percent_on_the_guest": 0}}}}}, "structure": {"host": {"relaxed_in": "r²SCAN+rVV10", "relaxed_by": "our DFT code", "cell": {"a": 11.467, "b": 3.841, "c": 11.223}, "sites": [["Sb", "4c", 0.029, 0.25, 0.1735], ["Sb", "4c", 0.3524, 0.25, 0.9652], ["S", "4c", 0.0497, 0.25, 0.6223], ["S", "4c", 0.2047, 0.25, 0.3092], ["S", "4c", 0.3759, 0.25, 0.561]], "starting_structure": "a calculated one from the Materials Project"}, "defect_in_r²SCAN+rVV10": {"supercell_vectors_Å": [[0.0, 0.0, -11.223], [0.0, -11.467, 0.0], [-11.522, 0.0, 0.0]], "the_16_nearest_atoms_from_the_guest_by_charge_Å": {"+5": [["S", -1.48, -0.09, 0.96], ["S", 1.72, -0.26, 0.46], ["S", -0.17, 0.6, -1.77], ["Sb", 2.03, 1.94, -0.96], ["Sb", -2.11, 2.17, -1.1], ["Sb", -0.39, -0.36, 3.36], ["S", -0.02, -3.14, -1.4], ["Sb", 1.96, -1.99, -3.18], ["Sb", -1.97, -2.03, -3.16], ["S", -3.91, 0.67, -1.93], ["S", 3.86, 0.72, -2.1], ["Sb", 3.65, 0.44, 2.62], ["Sb", 1.91, -4.05, 0.94], ["S", 1.84, -2.4, 3.44], ["S", -1.89, -2.38, 3.45], ["Sb", -1.91, -4.1, 0.85]], "+3": [["S", -1.62, -0.18, -0.78], ["S", 1.6, -0.15, -0.84], ["S", 0.04, 0.76, 1.65], ["Sb", 2.06, 2.09, 0.5], ["Sb", -2.06, 2.1, 0.49], ["Sb", -0.02, 0.61, -3.14], ["S", -0.03, 2.8, -1.94], ["Sb", 1.78, -2.02, 2.9], ["Sb", -1.96, -1.93, 2.95], ["S", 3.88, 0.86, 1.69], ["S", -3.88, 0.88, 1.69], ["Sb", 1.82, -3.97, -1.24], ["Sb", -1.95, -3.96, -1.22], ["S", 1.88, -2.11, -3.82], ["S", -1.96, -2.13, -3.81], ["S", -0.06, -1.2, 4.64]], "+1": [["S", 0.76, -1.38, 0.97], ["S", -1.12, -0.43, -1.43], ["Sb", 1.61, 1.56, -0.56], ["Sb", -0.89, -0.05, 2.19], ["Sb", -3.0, 0.83, -0.46], ["S", 2.93, -0.42, -1.5], ["S", -2.91, -1.23, 1.3], ["S", 0.85, 2.34, -2.86], ["S", 2.64, 1.6, 2.28], ["Sb", 0.7, -3.02, -2.53], ["Sb", 3.0, -0.71, 3.1], ["S", -1.2, -4.13, -0.8], ["S", 0.67, 4.45, -0.01], ["Sb", -1.11, 1.14, -4.23], ["S", -3.07, 2.35, -2.77], ["Sb", 4.74, 0.79, -0.36]], "-3": [["Sb", -0.12, -2.05, 0.97], ["Sb", -1.75, 1.18, 1.01], ["Sb", 1.6, 1.19, 1.29], ["Sb", 1.37, -0.43, -1.89], ["Sb", -2.06, -0.71, -2.3], ["S", -2.03, -0.81, 2.52], ["S", 1.86, -2.67, -0.85], ["S", 1.88, -0.86, 2.71], ["S", -2.04, -2.73, -0.79], ["S", 3.77, 0.23, -0.12], ["S", -0.13, 2.05, 3.2], ["S", -0.16, -1.67, -3.55], ["S", -3.98, 0.19, -0.18], ["S", -0.08, 4.02, 0.6], ["S", 1.81, 3.11, -2.18], ["S", -2.01, 3.08, -2.16]]}}}, "notes": {"on all the methods": ["Charges from +5 to −3 were calculated, in a supercell of 60 atoms whose images lie 11.2 Å apart. There, at one mean-value k-point, away from Γ, VASP relaxed 284 defect structures with PBEsol, and then, with r²SCAN+rVV10, the best at each charge that the defect held. A relaxation stops, often at its first step in the second functional, once it is predicted to gain under 4 meV more in the first or 8 meV in the second (16 after its first step), and that gain is counted. One that runs out of steps may have up to 50 meV left. The size correction (after Kumagai and Oba) uses a static permittivity of 11 to 126 by axis. Of the structures in PBEsol, 96 began from random distortions on the reported site, at charges of +5, +4, +3, +1, 0, −1, −2 and −3, and five of these came to no usable end. Where PBEsol left other forms near the best there, the lowest few were relaxed in r²SCAN+rVV10 too. Last, seven in PBEsol began from the best structure of a nearby charge. That stage, with its finds carried to nearby charges, lowered the first supercell's own state by 0.07 eV at −3. Since the first supercell's size can decide between close structures, five more of them, at charges of +5 and −3, were relaxed in r²SCAN+rVV10 in a larger one too. So were two that came of relaxing a winner's structure at a nearby charge in the first supercell, at charges of +4 and +3. For the charge +5 such a structure lies 0.40 eV (22% of HSE06's gap) below the earlier choice there, and 0.60 eV above it in the first supercell. It takes that one's place in both cells. A structure that was replaced didn't go on to the hybrids, in which it could be the lower. Each of three sites of S had its own search through the charges. The numbers here are for the site S1, on which the defect costs least in r²SCAN+rVV10, to within 0.05 eV, at a charge of +3.", "The levels on the other sites are only for information, and are from r²SCAN+rVV10's energies in the first supercell, counted from HSE06's valence-band top. On S3 it costs 0.86 eV more in mid-gap, and has (+3/+1) at 1.08 eV; (+1/−3) at 1.17 eV. On S2 it costs 0.52 eV more in mid-gap, and has (+3/−5) at 1.15 eV.", "At a charge of +1, +3 and +5 it has moved so far that it is really an interstitial beside a vacancy.", "Only the nearest neighbours are listed, so longer bonds may be left out.", "An element's sites are numbered in the order in which the structure lists them.", "Every value leaves out spin–orbit coupling, which in r²SCAN+rVV10 narrows the host's gap by 0.06 eV (4%).", "The host was relaxed with its symmetry kept. On a coarser k-mesh that both codes took, VASP's gap with the supercell's PAW files differs from our DFT code's in HSE06 by −0.042 eV (−2.3%), and in DD-RSH-CAM by −0.082 eV (−4.5%). The conduction-band bottom is set by our DFT code's gap, so depths below it from VASP's cells would change by as much against VASP's own.", "DD-RSH-CAM's share of exact exchange comes from the electronic permittivity in r²SCAN, and wasn't made self-consistent. Fitted to the screening in the random-phase approximation on r²SCAN's bands, its inverse range is 1.24 Å⁻¹.", "The search can still miss a lower structure. In 91 settled defects of a random sample, twelve further random starting structures at each charge that they held lowered the least energy at some Fermi level by over 0.1 eV in 11, in r²SCAN's first supercell. The median of those falls was 0.4 eV (17% of the gap), and the largest 1.9 eV. Counting unstable charges too, 27 of 424 states fell by over 0.1 eV. This record's values include no such further random structures.", "At a charge of −3, the stage with random starts replaced the search's earlier state, for a gain of under 0.5 eV. That earlier state may not have gone on to any larger supercell or hybrid, where it could be the lower. ", "To scale any error here, 0.1 eV is 5.5% of this crystal's gap in HSE06. The tests and other runs of ours that the methods' notes cite mostly used earlier builds of the programs."], "on r²SCAN+rVV10": ["Aligned by the mean electrostatic potential, HSE06's valence-band top lies 0.23 eV below r²SCAN+rVV10's, and its conduction-band bottom 0.15 eV above r²SCAN+rVV10's, whose gap is 1.45 eV with the supercell's settings. Unless it is said below, a deep level stays put while those edges move, so its depth changes by that edge's shift.", "With r²SCAN+rVV10, VASP also relaxed the states that are stable or nearly so in a larger supercell, of 120 atoms whose images lie 16.0 Å apart, and corrected them likewise. That changed their energies by +0.06 eV at +5, +0.69 eV at +4, +0.35 eV at +3, −0.08 eV at +2, −0.07 eV at +1, −0.02 eV at 0, +0.02 eV at 0 with the electron trapped, 0.00 eV at −1, −0.08 eV at −2 and +0.09 eV at −3. In that cell they and the perfect crystal were last relaxed with four k-points in place of one, which by itself changed their energies by up to 0.01 eV, except that a state with a trapped or a widely spread carrier kept one, and takes that change from a state without it. The results include those changes, while the structures and the relaxation that follows a capture are the first cell's. Any other charge takes the change of the nearest one that was repeated without a trapped carrier, or of that one's earlier structure where the larger cell chose another. Counting from the valence-band top, and with the structures that the larger cell chose, the first cell alone gave (+5/+4) at 0.53 eV; (+4/+3) at 1.01 eV; (+3/−3) at 1.27 eV. A still larger cell might move (+5/+3), (+3/+1) and the formation energy by up to as much again, either way.", "The level (+5/+3) takes more than one electron at once (negative U), and there the charge +4 lies 0.24 eV higher. The level (+3/+1) takes more than one electron at once (negative U), and there the charge +2 lies 0.63 eV higher. The level (+1/−3) takes more than one electron at once (negative U), and there the charge 0 lies 0.23 eV higher with its electron self-trapped (and its self-interaction taken out), −1 lies 0.03 eV higher and −2 lies 0.17 eV higher.", "At a charge of −3, it has 4 Sb at 2.27 to 2.38 Å, where S had 3 Sb at 2.47 to 2.84 Å, and lies 0.3 Å off the site, and 2 Sb atoms have moved 0.7 to 0.8 Å towards the defect's site. At a charge of +1, it has 2 S at 1.86 Å and 1 Sb at 2.36 Å, where S had 3 Sb at 2.47 to 2.84 Å (of which 2 Sb are now 5.05 to 5.85 Å away), and lies 2.9 Å off the site, and 2 Sb atoms have moved 1.1 to 1.3 Å off their sites. At a charge of +3, it has 3 S at 1.81 Å, where S had 3 Sb at 2.47 to 2.84 Å (of which 3 Sb are now 3.95 to 5.40 Å away), and lies 3.1 Å off the site. At a charge of +5, it has 3 S at 1.76 to 1.88 Å, where S had 3 Sb at 2.47 to 2.84 Å (of which 3 Sb are now 3.40 to 5.55 Å away), and lies 3.0 Å off the site, and one Sb atom has moved 1.2 Å away from the defect's site.", "At a charge of −1 it or the atoms near it can rearrange, but the best such structure that was found misses being stable by 0.03 eV where it comes nearest: it has 2 S at 1.87 Å and 1 Sb at 2.37 Å, where S had 3 Sb at 2.47 to 2.84 Å (of which 2 Sb are now 4.74 to 5.41 Å away), and lies 2.9 Å off the site, and 2 Sb atoms have moved 1.0 to 1.3 Å off their sites.", "At a charge of −3 the defect can capture a hole from the valence-band top, which frees 1.14 eV. Its luminescence isn't settled, since too much of its relaxation depends on how the final state lies in the supercell. The atoms then rearrange, by 28.5 amu^½ Å in mass-weighted distance. An atom moves by 1.5 Å or more, even to the nearest copy of the final structure. Any error in HSE06's gap passes into these energies. The two charges' structures weren't found in matching places and orientations, and copies that are alike in the crystal can differ in energy in this supercell at its one k-point. So the final state was relaxed again from its copy nearest the initial structure, and ended 0.27 eV lower. This capture is at the level (−2/−3), 1.14 eV above the valence-band top and 0.69 eV below the conduction-band bottom. That isn't among the levels above, since the state at a charge of −2 misses being stable by 0.17 eV where it comes nearest. In that state, with one unpaired electron and 75% of the atoms' spin on two Sb and two S, it has 2 S at 1.88 Å and 1 Sb at 2.42 Å, where S had 3 Sb at 2.47 to 2.84 Å (of which 2 Sb are now 4.50 to 5.06 Å away), and lies 2.8 Å off the site, and 2 Sb atoms have moved 1.3 to 1.4 Å off their sites.", "At a charge of +5 the correction for the cell's size is −0.4 eV. It takes the charge as a point, and hasn't been tested here at so high a charge, so what rests on that state is less sure than usual.", "With the Fermi level at the valence-band top, the formation energy is 2.77 eV at a charge of 0. By these runs that charge is never stable.", "With the Fermi level less than 0.54 eV above the valence-band top its energy is below zero, so it would form until it had pushed the Fermi level back.", "The chemical potentials rest on energies at 0 K in r²SCAN+rVV10, by our DFT code, of the elements, the host and any competing phases, each relaxed within its symmetry and searched for lower magnetic states in small cells. Those phases were picked from lists of known and predicted crystals by earlier calculations and learned potentials' estimates, so one may have been missed. Unmeasured cells that seem to be only the host with a little of the guest weren't counted.", "The potentials depend on a compound of which our lists have no measured structure. If it isn't really so stable, the defect would usually cost less."], "on HSE06": ["Our DFT code then relaxed the perfect cell and ten of the defect's structures in HSE06, on the same lattice but without dispersion forces. The perfect cell's atoms moved by up to 0.03 Å, which gained 0.14 eV, and the defect's structures were given the same moves beforehand. The valence-band top and the gap of 1.84 eV are HSE06's by our DFT code for the crystal's own cell, whose atoms were relaxed likewise, but on a k-mesh and with its symmetry kept. That widened the gap by 0.01 eV.", "At each structure's end our DFT code searched for a lower electronic state, with the net spin free. The atoms were held in that search, so it can miss a state that is lower only once they have moved. For the states that count it found none more than 0.03 eV lower.", "With r²SCAN+rVV10, VASP also relaxed the states that are stable or nearly so in a larger supercell, of 120 atoms whose images lie 16.0 Å apart, and corrected them likewise. That changed their energies by +0.06 eV at +5, +0.69 eV at +4, +0.35 eV at +3, −0.08 eV at +2, −0.07 eV at +1, +0.02 eV at 0, 0.00 eV at −1, −0.08 eV at −2 and +0.09 eV at −3. In that cell they and the perfect crystal were last relaxed with four k-points in place of one, which by itself changed their energies by up to 0.01 eV, except that a state with a trapped or a widely spread carrier kept one, and takes that change from a state without it. HSE06 wasn't run in that cell, and its energies at those charges are given the same changes. A still larger cell might move a level by up to as much again, either way. Any other charge takes the change of the nearest one that was repeated without a trapped carrier, or of that one's earlier structure where the larger cell chose another. Where its own electron is spread and not trapped, that state takes the change of the one without it.", "As the Fermi level rises through the gap, the defect's charge goes from +5 to +3, then +1, then −3. (+5/+3) lies 0.95 eV above the valence-band top and 0.89 eV below the conduction-band bottom. It takes more than one electron at once (negative U), and there the charge +4 lies 0.18 eV higher. (+3/+1) lies 1.03 eV above the valence-band top and 0.81 eV below the conduction-band bottom. It takes more than one electron at once (negative U), and there the charge +2 lies 0.74 eV higher. (+1/−3) lies 1.33 eV above the valence-band top and 0.51 eV below the conduction-band bottom. It takes more than one electron at once (negative U), and there the charge 0 lies 0.32 eV higher, −1 lies 0.04 eV higher and −2 lies 0.22 eV higher.", "Counting from the valence-band top, the study from r²SCAN+rVV10's energies, in HSE06's gap of 1.83 eV on r²SCAN's structure, has (+5/+3) at 0.92 eV; (+3/+1) at 1.06 eV; (+1/−3) at 1.31 eV.", "At a charge of −3, it has 4 Sb at 2.25 to 2.35 Å, where S had 3 Sb at 2.43 to 2.83 Å, and lies 0.3 Å off the site, and 2 Sb atoms have moved 0.7 to 0.8 Å towards the defect's site. At a charge of +1, it has 2 S at 1.87 Å and 1 Sb at 2.35 Å, where S had 3 Sb at 2.43 to 2.83 Å (of which 2 Sb are now 5.08 to 5.85 Å away), and lies 2.9 Å off the site, and 2 Sb atoms have moved 1.2 to 1.3 Å off their sites. At a charge of +3, it has 3 S at 1.81 Å, where S had 3 Sb at 2.43 to 2.83 Å (of which 3 Sb are now 3.98 to 5.41 Å away), and lies 3.2 Å off the site. At a charge of +5, it has 3 S at 1.77 to 1.86 Å, where S had 3 Sb at 2.43 to 2.83 Å (of which 3 Sb are now 3.39 to 5.55 Å away), and lies 3.0 Å off the site, and one Sb atom has moved 1.2 Å away from the defect's site.", "At a charge of −1 it can rearrange, but the best such structure that was found misses being stable by 0.04 eV where it comes nearest: it has 2 S at 1.87 Å and 1 Sb at 2.36 Å, where S had 3 Sb at 2.43 to 2.83 Å (of which 2 Sb are now 4.82 to 5.42 Å away), and lies 3.0 Å off the site, and 2 Sb atoms have moved 1.1 to 1.2 Å off their sites.", "The defect's own relaxation in HSE06 gained 0.08 eV at +5, 0.07 eV at +4, 0.06 eV at +3, 0.06 eV at +2, 0.07 eV at +1, 0.06 eV at 0, 0.08 eV at −1, 0.07 eV at −2 and 0.04 eV at −3.", "The following capture's numbers are only for information, and aren't settled, since one of its two states isn't counted as stable. At a charge of +4 the defect can capture an electron from the conduction-band bottom, which frees 1.07 eV. The atoms then move, by 5.0 amu^½ Å in mass-weighted distance, and give 0.45 eV to phonons, so the emission peaks at 0.62 eV. Of that relaxation, 0.15 eV is the correction for the cell's size, mostly for the ions' polarisation beyond it. The motion and its forces are only those within the cell. By the forces that set off that motion, the phonons' mean energy is 15 meV, and so the Huang–Rhys factor is 29. That makes the band 0.19 eV wide at half its height in the cold, and 0.36 eV at 300 K. The two states' parabolas cross 0.22 eV up, which is the classical barrier to capture without light. Any error in HSE06's gap passes into these energies. This capture is at the level (+4/+3), 0.77 eV above the valence-band top and 1.07 eV below the conduction-band bottom. That isn't among the levels above, since the state at a charge of +4 misses being stable by 0.18 eV where it comes nearest. In that state, with one unpaired electron and 58% of the atoms' spin on one Sb, it has 3 S at 1.81 Å, where S had 3 Sb at 2.43 to 2.83 Å (of which 3 Sb are now 4.05 to 5.73 Å away), and lies 3.2 Å off the site.", "At a charge of +5 the correction for the cell's size is 0.2 eV. It takes the charge as a point, and hasn't been tested here at so high a charge, so what rests on that state is less sure than usual."], "on DD-RSH-CAM": ["Our DFT code then relaxed the perfect cell and ten of the defect's structures in DD-RSH-CAM, on the same lattice but without dispersion forces. The perfect cell's atoms moved by up to 0.03 Å, which gained 0.10 eV, and the defect's structures were given the same moves beforehand. The valence-band top and the gap of 1.81 eV are DD-RSH-CAM's by our DFT code for the crystal's own cell, whose atoms were relaxed likewise, but on a k-mesh and with its symmetry kept. That widened the gap by 0.01 eV. DD-RSH-CAM's share of exact exchange falls from 100% at short range to 9% at long range, which is the inverse of the crystal's electronic permittivity, and is half way between at 0.4 Å.", "At each structure's end our DFT code searched for a lower electronic state, with the net spin free. The atoms were held in that search, so it can miss a state that is lower only once they have moved. For the states that count it found none more than 0.03 eV lower.", "With r²SCAN+rVV10, VASP also relaxed the states that are stable or nearly so in a larger supercell, of 120 atoms whose images lie 16.0 Å apart, and corrected them likewise. That changed their energies by +0.06 eV at +5, +0.69 eV at +4, +0.35 eV at +3, −0.08 eV at +2, −0.07 eV at +1, +0.02 eV at 0, 0.00 eV at −1, −0.08 eV at −2 and +0.09 eV at −3. In that cell they and the perfect crystal were last relaxed with four k-points in place of one, which by itself changed their energies by up to 0.01 eV, except that a state with a trapped or a widely spread carrier kept one, and takes that change from a state without it. DD-RSH-CAM wasn't run in that cell, and its energies at those charges are given the same changes. A still larger cell might move a level by up to as much again, either way. Any other charge takes the change of the nearest one that was repeated without a trapped carrier, or of that one's earlier structure where the larger cell chose another. Where its own electron is spread and not trapped, that state takes the change of the one without it.", "As the Fermi level rises through the gap, the defect's charge goes from +5 to +3, then +1, then −3. (+5/+3) lies 0.96 eV above the valence-band top and 0.85 eV below the conduction-band bottom. It takes more than one electron at once (negative U), and there the charge +4 lies 0.23 eV higher. (+3/+1) lies 1.06 eV above the valence-band top and 0.75 eV below the conduction-band bottom. It takes more than one electron at once (negative U), and there the charge +2 lies 0.73 eV higher by a hydrogen-like estimate. (+1/−3) lies 1.33 eV above the valence-band top and 0.48 eV below the conduction-band bottom. It takes more than one electron at once (negative U), and there the charge 0 lies 0.30 eV higher, −1 lies 0.01 eV higher and −2 lies 0.18 eV higher.", "Counting from the valence-band top, the study from r²SCAN+rVV10's energies, in HSE06's gap of 1.8 eV, has (+5/+3) at 0.92 eV; (+3/+1) at 1.06 eV; (+1/−3) at 1.31 eV. That puts (+5/+3) 0.91 eV, (+3/+1) 0.76 eV and (+1/−3) 0.52 eV below HSE06's conduction-band bottom.", "At a charge of −3, it has 4 Sb at 2.26 to 2.36 Å, where S had 3 Sb at 2.44 to 2.83 Å, and lies 0.3 Å off the site, and 2 Sb atoms have moved 0.7 to 0.8 Å towards the defect's site. At a charge of +1, it has 2 S at 1.86 Å and 1 Sb at 2.36 Å, where S had 3 Sb at 2.44 to 2.83 Å (of which 2 Sb are now 5.07 to 5.85 Å away), and lies 2.9 Å off the site, and 2 Sb atoms have moved 1.2 to 1.3 Å off their sites. At a charge of +3, it has 3 S at 1.81 Å, where S had 3 Sb at 2.44 to 2.83 Å (of which 3 Sb are now 3.98 to 5.38 Å away), and lies 3.2 Å off the site. At a charge of +5, it has 3 S at 1.77 to 1.87 Å, where S had 3 Sb at 2.44 to 2.83 Å (of which 3 Sb are now 3.39 to 5.55 Å away), and lies 3.0 Å off the site, and one Sb atom has moved 1.2 Å away from the defect's site.", "At a charge of −1 it can rearrange, but the best such structure that was found misses being stable by 0.01 eV where it comes nearest: it has 2 S at 1.87 Å and 1 Sb at 2.38 Å, where S had 3 Sb at 2.44 to 2.83 Å (of which 2 Sb are now 4.82 to 5.42 Å away), and lies 3.0 Å off the site, and 2 Sb atoms have moved 1.1 to 1.2 Å off their sites.", "The defect's own relaxation in DD-RSH-CAM gained 0.06 eV at +5, 0.06 eV at +4, 0.05 eV at +3, 0.04 eV at +2, 0.05 eV at +1, 0.04 eV at 0, 0.06 eV at −1, 0.05 eV at −2 and 0.03 eV at −3.", "The following capture's numbers are only for information, and aren't settled, since one of its two states isn't counted as stable. At a charge of +4 the defect can capture an electron from the conduction-band bottom, which frees 1.09 eV. The atoms then move, by 5.5 amu^½ Å in mass-weighted distance, and give 0.46 eV to phonons, so the emission peaks at 0.63 eV. Of that relaxation, 0.14 eV is the correction for the cell's size, mostly for the ions' polarisation beyond it. The motion and its forces are only those within the cell. By the forces that set off that motion, the phonons' mean energy is 16 meV, and so the Huang–Rhys factor is 28. That makes the band 0.20 eV wide at half its height in the cold, and 0.37 eV at 300 K. The two states' parabolas cross 0.21 eV up, which is the classical barrier to capture without light. Any error in DD-RSH-CAM's gap passes into these energies. This capture is at the level (+4/+3), 0.73 eV above the valence-band top and 1.09 eV below the conduction-band bottom. That isn't among the levels above, since the state at a charge of +4 misses being stable by 0.23 eV where it comes nearest. In that state, with one unpaired electron and 55% of the atoms' spin on one Sb, it has 3 S at 1.81 Å, where S had 3 Sb at 2.44 to 2.83 Å (of which 3 Sb are now 4.04 to 5.76 Å away), and lies 3.2 Å off the site.", "At a charge of +5 the correction for the cell's size is 0.1 eV. It takes the charge as a point, and hasn't been tested here at so high a charge, so what rests on that state is less sure than usual."]}, "run_times": ["HSE06 single point, with a search for lower states, in our DFT code, 2 runs (60 atoms): 64 to 433 s each on 8 vCPUs (AMD EPYC, Intel Xeon).", "HSE06 relaxation, with a search for lower states, in our DFT code, 11 runs (60 atoms): 150 to 748 s each on 8 vCPUs (AMD EPYC, Intel Xeon).", "HSE06 band edges of the host in our DFT code, 2 runs (20 atoms): 21 to 49 s each on 16 vCPUs (AMD EPYC, Intel Xeon).", "HSE06 relaxation of the host's own cell in our DFT code (20 atoms): 162 s on 8 vCPUs (Intel Xeon).", "DD-RSH-CAM single point, with a search for lower states, in our DFT code, 2 runs (60 atoms): 94 to 259 s each on 8 vCPUs (AMD EPYC).", "DD-RSH-CAM relaxation, with a search for lower states, in our DFT code, 11 runs (60 atoms): 231 to 939 s each on 8 vCPUs (AMD EPYC, Intel Xeon).", "DD-RSH-CAM band edges of the host in our DFT code, 2 runs (20 atoms): 25 to 55 s each on 16 vCPUs (AMD EPYC, Intel Xeon).", "DD-RSH-CAM relaxation of the host's own cell in our DFT code (20 atoms): 129 s on 8 vCPUs (AMD EPYC).", "HSE06 single point of a reference in our DFT code, 2 runs (12 to 32 atoms): 18 to 44 s each on 8 vCPUs (AMD EPYC).", "r²SCAN+rVV10 single point, with a search for lower states, in our DFT code, 5 runs (60 atoms): 31 to 132 s each on 8 vCPUs (AMD EPYC, Intel Xeon).", "r²SCAN+rVV10 single point of a reference in our DFT code, 2 runs (12 to 32 atoms): 3 to 5 s each on 8 vCPUs (AMD EPYC).", "G₀W₀ of the host in our DFT code (20 atoms): 67 s on 16 vCPUs (Intel Xeon).", "G₀W₀ of a doped supercell in our DFT code, 2 runs (60 atoms): 73 to 74 s each on 16 vCPUs (AMD EPYC)."]}